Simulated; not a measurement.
{"formula": "Y2Ni2Sn", "space_group": "Immm", "property": "surface energy and work function", "of": {"face": "(0 1 1)", "termination": "YNi, with Sn at 1.36 Å beneath it as cut"}, "method": {"name": "r²SCAN on a slab", "program": "dft", "known_error": "In our r²SCAN tests, work functions were 0.2 eV too low on average and up to 0.7 (37 faces of 16 crystals), and five elements' mean surface energies within 21% of measurement; compounds' are untested."}, "notes": ["The slab has no spin, so any moment that Ni would take up at the face is left out.", "The surface stress is rough: in our test on one face of a metal, it went from 0.8 to 1.9 N/m with the mesh and the thickness.", "The slab is bare and stoichiometric. A learned potential (PET-OMat) chose its cut and starting positions, from which r²SCAN relaxed it. A reconstruction may have been missed, and no other thickness was tried.", "The values leave out spin–orbit coupling."], "values": {"surface_energy_J_per_m2": 1.35, "work_function_eV": 2.96, "tensile_surface_stress_averaged_over_directions_N_per_m": 0.9, "outer_atoms_move_out_from_slab_middle_A": {"Ni": -0.32, "Y": -0.04}}, "structure": {"cell": {"a": 4.267, "b": 5.592, "c": 8.314}, "sites": [["Y", "4i", 0, 0, 0.2972], ["Ni", "4g", 0, 0.2881, 0], ["Sn", "2b", 0, 0.5, 0.5]], "relaxed_in": "r²SCAN", "starting_structure": "a calculated one from the Materials Project", "slab": {"atoms": 15, "thickness_A": 13.9, "surface_cell": {"a": 4.27, "b": 5.45, "gamma": 66.9}}}, "ground_state": {"method": "r²SCAN", "program": "dft", "energy_above_hull_meV_per_atom": 19, "magnetic_order": "none"}, "notes_on_the_results": {"notes": ["The cut breaks 18.7 Y–Ni (2.97 Å), 14.0 Y–Y (3.37 to 3.60 Å), 9.4 Y–Sn (3.26 Å) and 4.7 Ni–Ni (2.37 Å) bonds per nm², for the two new faces together.", "Another cut of this face gives 1.34 J/m²."]}, "run_times": {"this_property": ["The learned potential PET-OMat, first guess at the structure, which DFT may not use (5 atoms): 9 s on 4 vCPUs (AMD EPYC).", "The learned potential PET-OMat, screening and relaxations of candidate slabs, 4 runs (at most 112 atoms): from 27 s (1 face) to 1.9 min (12 faces) on 16 vCPUs, summing to 3.5 min.", "r²SCAN relaxation in a fixed cell, 6 runs (cell with vacuum): from 26 s (15 atoms, 81 k-points, 5 steps) to 1.9 min (40 atoms, 28 k-points, 5 steps) on 16 vCPUs (AMD EPYC), summing to 6.0 min.", "r²SCAN single point, 8 runs: from 20 s (15 atoms, 169 k-points, cell with vacuum) to 2.4 min (40 atoms, 60 k-points, cell with vacuum) on 16 vCPUs (AMD EPYC), summing to 7.5 min.", "r²SCAN single point, 3 runs (5 atoms): from 44 s (1,800 k-points) to 93 s (2,366 k-points) on 4 vCPUs (AMD EPYC), summing to 3.7 min.", "Together these used 4.8 vCPU-hours.", "These runs were for 6 cuts of its faces together."]}}